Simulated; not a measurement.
{"formula": "SrMo6S8", "space_group": "R-3", "property": "magnetic ordering temperature, exchange couplings and magnons", "method": {"name": "r²SCAN linear response, with a classical Monte Carlo", "program": "The DFT code and UppASD 6.0.2"}, "notes": ["The spins are turned slightly, with all the electrons free to relax, and the energy is mapped on E = −Σ J e·e over pairs of unit vectors, so a positive J favours parallel spins.", "The model leaves out anisotropy, which can hold a collinear order against a small gain.", "The Curie–Weiss temperature is much rougher than an ordering temperature, and can have the wrong sign where couplings compete.", "A coupling's neighbours are the number of such pairs that an atom of its first site has, on average."], "caution": "Some of these results are doubtful; see the notes after them.", "structure": {"cell": {"a": 9.314, "c": 11.623}, "sites": [["Sr", "3a", 0, 0, 0], ["Mo", "18f", 0.0133, 0.1704, 0.4052], ["S", "6c", 0, 0, 0.2467], ["S", "18f", 0.0115, 0.3768, 0.2517]], "relaxed_in": "r²SCAN", "starting_structure": "a measured one from the Crystallography Open Database"}, "values": {"curie_temperature_K": null, "mean_field_temperature_K": null, "curie_weiss_temperature_K": 29, "model_keeps_the_order": false, "magnon_bandwidth_meV": null, "mean_spins_with_what_they_induce_μB": {"Mo": 0.26}, "chief_couplings": [{"pair": "Mo–Mo", "distance_Å": 2.65, "neighbours": 2, "J_meV": 0.91}, {"pair": "Mo–Mo", "distance_Å": 2.68, "neighbours": 2, "J_meV": 1.22}, {"pair": "Mo–Mo", "distance_Å": 3.39, "neighbours": 1, "J_meV": -0.28}, {"pair": "Mo–Mo", "distance_Å": 3.77, "neighbours": 1, "J_meV": 5.43}, {"pair": "Mo–Mo", "distance_Å": 5.92, "neighbours": 2, "J_meV": -0.18}, {"pair": "Mo–Mo", "distance_Å": 6.63, "neighbours": 2, "J_meV": -0.24}, {"pair": "Mo–Mo", "distance_Å": 6.63, "neighbours": 2, "J_meV": 0.17}, {"pair": "Mo–Mo", "distance_Å": 6.63, "neighbours": 2, "J_meV": 0.09}]}, "ground_state": {"method": "r²SCAN", "program": "dft", "energy_above_hull_meV_per_atom": 0, "magnetic_order": "ferromagnetic"}, "notes_on_the_results": {"notes": ["No d or f shell in it has a moment of over 0.25 μB, so the model takes the atoms with the largest moments for its spins. Such moments needn't act as rigid spins, so its temperatures may be far off.", "In this calculation it is a metal.", "All of one atom's couplings add up to: Mo +7.41 meV. The model fades them out between 12 and 24 Å, and each sum is of the faded ones, though the chief couplings are given whole.", "Cooled in UppASD, the model ends in a spiral with a period of about 13 Å, 2.1 meV per spin below this order. That gain is 35.7% of the cooled state's energy. In that state the Mo–Mo pairs at 6.63 Å that are parallel in this order have a mean cosine of −0.31, and the Mo–Mo pairs at 8.17 Å that are parallel in this order have a mean cosine of −0.48.", "In a classical Monte Carlo (UppASD) the cooled state orders at 20 K, against 44 K in mean field. Since that state isn't the collinear order that was calculated, neither of its temperatures is given as a value. Couplings from small turns may not hold so far from the calculated order, so they suggest only that turning some spins would lower it. Moments this small change their size as they turn, which the model leaves out, so the temperatures may be wrong by a factor of two or more.", "The response is on a k-mesh of 432 points, with a smearing of 0.1 eV.", "A metal's distant couplings converge slowly. In our test on 142 metals of up to 16 atoms, by the force theorem, a k-mesh 1.5 times as fine, with the couplings faded out by 36 Å, changed the mean-field temperature by a median 1%. It changed those stiffnesses and magnon speeds that we would give as values by a median 3%, and one in ten by over 14%, and it reversed the order's stability against small turns in 9 of the metals.", "The remaining notes are on the crystal's structure and ground state.", "DFT often gives a metal weak moments that the real one lacks, so this one's may not be real.", "The ground state's Fermi level lies about 0.4 eV below a gap of about 1.2 eV, with 2 holes between them for every 15 atoms."]}, "run_times": {"this_property": ["r²SCAN single point (15 atoms, 54 k-points, spin-polarised, light settings): 13 s on 4 vCPUs (AMD EPYC).", "r²SCAN single point with exchange couplings (15 atoms, 432 k-points, spin-polarised): 17 min on 16 vCPUs (Intel Xeon).", "UppASD, classical Heisenberg Monte Carlo temperature scan with the model's ground state (6 spins and 3,567 couplings per cell, supercells of some thousands of spins): 13 min on 2 vCPUs (AMD EPYC).", "Together these used 4.9 vCPU-hours."]}}